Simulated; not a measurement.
{"formula": "Li", "space_group": "Im-3m", "property": "relaxed structure and ground state", "method": {"name": "MS2", "program": "VASP 6.6.1", "in_general": "The crystal is relaxed with density functional theory in VASP, a plane-wave PAW code, using MS2, a meta-GGA functional, with spin. DFT starts from a learned potential's guess (PET-MAD or PET-OMat) where that lies near the starting structure, and from the starting structure too where the guess goes far. A few collinear magnetic orders are tried wherever a moment survives, and the relaxation keeps the starting symmetry unless such an order lowers it. All this is at 0 K, for perfectly ordered crystals, without zero-point energy, spin–orbit coupling, a Hubbard U or long-range dispersion forces. VASP gives the energies, forces and stresses, and our own optimiser moves the atoms and the cell, with the stress corrected for the finite cutoff. In our tests, runs on one structure settled in states up to 0.17 eV per atom apart, and volumes were up to 8% too small."}, "structure": {"cell": {"a": 3.43}, "sites": [["Li", "2a", 0, 0, 0]], "relaxed_in": "MS2", "starting_structure": "a measured one from the Crystallography Open Database", "before_relaxation": {"space_group": "Im-3m", "cell": {"a": 3.509}, "sites": [["Li", "2a", 0, 0, 0]]}}, "values": {"volume_Å3_per_atom": 20.17, "density_g_per_cm3": 0.57, "formation_energy_eV_per_atom": 0.0, "band_gap_eV": 0.0, "magnetic_order": "none"}, "measured": ["Measured at 293 K: a = 3.509 Å (Covington and Montgomery, The Journal of Chemical Physics, 1957; COD 9012448). The relaxed volume is 6.6% smaller."], "notes_on_the_results": {"notes": ["Relaxed Li: space group Im-3m, 1 atom in the primitive cell, 20.17 Å³ per atom, 0.57 g/cm³", "Neighbours: Li has 14 Li (8 at 2.97 and 6 at 3.43 Å).", "Formation energy: 0.000 eV per atom, from bcc Li (space group Im-3m).", "Magnetism: no moments survive from a start with parallel spins. The first, coarse run had moments, which died in the relaxation.", "Band gap (MS2): none, so it is a metal. The density of states at the Fermi level, averaged over about 0.1 eV, is 0.45 per eV per atom."]}, "run_times": {"this_calculation": ["VASP, MS2 single point (1 atom, 6×6×6 k-mesh, spin-polarised, light settings): 26 s on 4 vCPUs (AMD EPYC).", "The learned potential PET-OMat, finite-difference Hessian to precondition DFT's relaxation, 3 runs (1 atom): 7 to 12 s each on 4 vCPUs, summing to 28 s.", "VASP, MS2 relaxation, 3 runs (1 atom, 3 steps): from 54 s (18×18×18 k-mesh) to 2.4 min (13×13×13 k-mesh, spin-polarised) on 4 vCPUs, summing to 5.6 min.", "VASP, MS2 single point with band energies (1 atom, 13×13×13 k-mesh, bands at 198 k-points): 25 s on 4 vCPUs (Intel Xeon).", "Together these used 28 vCPU-minutes."]}}